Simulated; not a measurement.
{"formula": "CsGeTaS5", "space_group": "P-1", "property": "electronic permittivity and Born charges", "method": {"name": "HSE06 perturbation theory, with the ions held, on the structure from r²SCAN+rVV10", "program": "dft", "known_error": "In our tests of HSE06 on 19 crystals without moments, the electronic permittivity was typically 2% from the measured one, and at worst 35% too low."}, "notes": ["The indices and the reflectance, at normal incidence, hold well below the gap and above the vibrations, and the polarisability is by Clausius and Mossotti's relation. A single permittivity is a mean over directions, and the single index and the reflectance follow from the mean electronic permittivity. The principal indices are listed lowest first, and the birefringence is their spread.", "Tensors have x along a and y in the plane of a and b, and a Born tensor is that of the atom at its site's listed position, with a row for each direction of the field. An element's sites are numbered in the structure's order.", "The values leave out spin–orbit coupling.", "The remaining notes are on the crystal's structure and ground state.", "The gap in r²SCAN+rVV10 is typically 20 to 30% too narrow, by our tests."], "caution": "Some of these results are doubtful; see the notes after them.", "values": {"electronic_permittivity": 5.92, "refractive_index": 2.43, "principal_refractive_indices": [1.989, 2.407, 2.828], "birefringence": 0.839, "reflectance_below_the_gap": 0.174, "electronic_polarisability_Å3_per_formula_unit": 30.7, "electronic_permittivity_tensor": [[7.98, 0.03, 0.19], [0.03, 4.3, -0.72], [0.19, -0.72, 5.46]], "born_charges_e": [{"site": "Cs", "mean": 1.47, "tensor": [[1.47, 0.01, -0.02], [0.03, 1.53, 0.04], [0.01, -0.06, 1.41]]}, {"site": "Ge", "mean": 2.9, "tensor": [[2.65, 0.06, 0.2], [0.14, 2.29, -1.22], [-0.02, -1.78, 3.78]]}, {"site": "Ta", "mean": 6.23, "tensor": [[11.54, 0.1, 0.34], [-0.04, 2.25, -0.97], [0.65, -0.15, 4.9]]}, {"site": "S1", "mean": -2.83, "tensor": [[-5.95, -0.47, -0.08], [-0.31, -1.49, 0.13], [-0.26, -0.08, -1.06]]}, {"site": "S2", "mean": -1.87, "tensor": [[-1.77, 0.18, -0.56], [0.19, -0.92, 0.6], [-0.36, 0.34, -2.91]]}, {"site": "S3", "mean": -1.87, "tensor": [[-1.66, -0.19, 0.36], [-0.28, -0.9, 0.78], [0.26, 0.64, -3.05]]}, {"site": "S4", "mean": -1.51, "tensor": [[-1.09, 0, -0.1], [-0.03, -1.38, 0.53], [0, 0.85, -2.04]]}, {"site": "S5", "mean": -2.52, "tensor": [[-5.18, 0.31, -0.13], [0.3, -1.37, 0.11], [-0.29, 0.24, -1.02]]}]}, "structure": {"cell": {"a": 7.036, "b": 7.181, "c": 9.189, "alpha": 69.43, "beta": 77.63, "gamma": 74.09}, "sites": [["Cs", "2i", 0.0921, 0.3666, 0.3175], ["Ge", "2i", 0.4786, 0.7036, 0.3749], ["Ta", "2i", 0.2606, 0.9712, 0.9949], ["S", "2i", 0.0671, 0.7736, 0.9663], ["S", "2i", 0.1918, 0.8695, 0.2897], ["S", "2i", 0.2832, 0.1265, 0.7054], ["S", "2i", 0.4261, 0.6162, 0.6396], ["S", "2i", 0.4268, 0.2467, 0.9945]], "relaxed_in": "r²SCAN+rVV10", "starting_structure": "a calculated one from the Materials Project"}, "ground_state": {"method": "r²SCAN+rVV10", "program": "dft", "energy_above_hull_meV_per_atom": 0, "magnetic_order": "none"}, "notes_on_the_results": {"notes": ["Those differ slightly, which adds to the error of any difference between the runs, and can by itself fail a check.", "The field's first k-mesh was too coarse, so HSE06's response is from a finer one.", "Where the gap without exact exchange is narrow or closed, as it is here, HSE06's electronic permittivity can be far off.", "The structure's stability wasn't tested in HSE06. In r²SCAN+rVV10 a vibration at Γ is imaginary, at 94i cm⁻¹."]}, "run_times": {"this_property": ["HSE06 single point (16 atoms, 3×3×3 k-mesh): 27 s on 16 vCPUs (Intel Xeon).", "HSE06 DFPT permittivity and Born charges with their ground state (16 atoms, 3×3×3 k-mesh): 21 min on 32 vCPUs (Intel Xeon).", "r²SCAN DFPT permittivity and Born charges with their ground state (16 atoms, 3×3×3 k-mesh): 71 s on 16 vCPUs (AMD EPYC).", "r²SCAN DFPT permittivity and Born charges with their ground state (16 atoms, 60 k-points, further k-points of its own for the field's response): 85 s on 16 vCPUs (AMD EPYC).", "HSE06 DFPT permittivity and Born charges with their ground state (16 atoms, 80 k-points, further k-points of its own for the field's response): 9.3 min on 32 vCPUs (Intel Xeon).", "Together these used 17 vCPU-hours."]}}